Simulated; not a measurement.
{"formula": "FePt5P", "space_group": "P4/mmm", "property": "magnetic ground state among collinear orders", "method": {"name": "r²SCAN", "program": "dft", "known_error": "On metals of V to Ni other than oxides and halides in our tests, it told rightly whether a magnet has a net moment or is an antiferromagnet in 82 of 96, made strong magnets' net moments 14% too large on average, and gave moments to 13 of 22 that have no magnetic order. Its competing phases and elements may have used any of our builds. Put on one zero, their energies agreed within 0.13 meV per atom in nine of ten, but about one magnetic run in fifty ended in another state."}, "notes": ["The moments are spins alone, and a site's is that within a sphere whose radius is about 0.4 of its atom's shortest bond.", "A label such as Pt2 counts that element's sites, in the structure's order.", "The values with spin–orbit coupling rest on a further run, with no atom moved and the spins started along c. All the others leave it out.", "Plain r²SCAN's moments in the antiferromagnetic metals that we tested were about right where the measured ones are large, but 1 to 2 μB too high where those are about 2 μB or less. Plain r²SCAN also gives moments, small or large, to many metals that have no magnetic order."], "caution": "Some of these results are doubtful; see the notes after them.", "values": {"magnetic_order": "antiferromagnetic", "kind_of_order_is_decided_in_this_method": true, "net_moment_μB_per_formula_unit": 0.0, "site_moments_μB": {"Fe": [3.69, -3.69], "Pt2": [0.09, -0.09, 0.0]}, "with_spin_orbit": {"sizes_of_spin_moments_μB": {"Fe": 3.66}}, "without_it_on_the_same_k_points": {"sizes_of_spin_moments_μB": {"Fe": 3.68}}, "list_of_orders": [{"order": "the ground state's order (spins opposed in half of the Fe–Fe pairs at 3.90 Å and all at 6.88 Å)", "energy_meV_per_magnetic_atom": -28}, {"order": "spins opposed in half of the Fe–Fe pairs at 3.90 Å and none at 6.88 Å", "energy_meV_per_magnetic_atom": -24}, {"order": "spins opposed in none of the Fe–Fe pairs at 3.90 Å and all at 6.88 Å", "energy_meV_per_magnetic_atom": -21}, {"order": "spins opposed in all of the Fe–Fe pairs at 3.90 Å and none at 6.88 Å", "energy_meV_per_magnetic_atom": -13.2}, {"order": "parallel spins", "energy_meV_per_magnetic_atom": 0}]}, "structure": {"cell": {"a": 3.907, "c": 6.854}, "sites": [["Fe", "1a", 0, 0, 0], ["Pt", "1c", 0.5, 0.5, 0], ["Pt", "4i", 0, 0.5, 0.2879], ["P", "1d", 0.5, 0.5, 0.5]], "relaxed_in": "r²SCAN", "starting_structure": "a calculated one, made by putting other elements into a structure from the Materials Project or the Crystallography Open Database and relaxing it with the learned potential PET-OMat"}, "ground_state": {"method": "r²SCAN", "program": "dft", "energy_above_hull_meV_per_atom": 0}, "notes_on_the_results": {"notes": ["By their coarse meshes of k-points, the list's energies can be several meV off.", "Spins are opposed in half of the Fe–Fe pairs at 3.91 Å and in all at 5.53 Å. The spins form alternating (101) layers, 3.4 Å apart.", "This is the lowest state found from seven collinear starts. The list's distances and energies, per Fe, are from rougher runs with fewer k-points, on the structure relaxed from parallel spins. With the two compared states relaxed and with the full k-points, this state lies 28 meV per Fe below parallel spins. The list leaves out further states, from −10.7 up."]}}